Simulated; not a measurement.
{"material": "amorphous SiO₂/largely crystalline HfO₂ with an oxide layer of Tm, at 3.6×10¹⁴ cations/cm²", "family": "thinner and thicker dipole layers between amorphous silica and largely crystalline hafnia", "design": {"dopant": "Tm", "codopant": null, "share": 50, "cations": 4}, "added_cations_1e14_per_cm2": {"Tm": 3.63}, "method": "Learned potentials made this structure. NEP89 quenched the two films, and PET-MAD relaxed them, and then, with every mass set to 25 u, melted the middle of the stack at 5000 K, held it at 3200 K for 4.5 ps, cooled it to 1400 K in 9 ps and then to 100 K, and relaxed it. r²SCAN in our DFT code at 500 eV (PAW, Γ point, dipole correction) then relaxed it for up to 12 steps, towards 0.12 eV/Å. Atoms tagged 0 stayed where the potentials put them, and those tagged 2 moved as one body. The undoped stacks' and crystalline oxides' values were calculated beforehand in our DFT code, with the same PAW files. A threshold shift is the vacuum step of a blank, which is the same stack with a layer of HfO₂, less this stack's. The learned potential is poor for open 4f shells, so it melted Lu in place of Tm, and only the DFT relaxation tells the two apart. There Tm is trivalent, with its 4f electrons held in the core, so their levels are left out of the gap. The blank's layer has as many cations as this one. What HSE06 adds to the blank is taken from a blank with eight. No cell was tested for whether bonds still join the silica to the hafnia.", "check_against_measurements": "At this dose the method failed its check. With La, Al and Y, mean shifts from the blank were 0.165 V off, where predicting no shift gives 0.166, though the three came out in the measured order. From the stack with no layer, which wasn't the check's zero, they were 0.05 V off. The measured values were interpolated or scaled from other doses, and the other elements and quantities are unchecked at this one. No measured shift was compared for Tm.", "limits": "There is no silicon channel, gate metal or fixed charge, and the layer was put at the interface by hand. The potentials have no explicit long-range electrostatics. PET-MAD's energies favour large dipoles more than r²SCAN's do, so it probably exaggerates differences between layers. The slab's free faces can set its gap. The melt's height is fixed by an assumed volume for each oxide, which the added thickness mostly repeats.", "note": "This is one small glass. Its step scatters from glass to glass by 0.6 to 1.2 V, depending on the layer, so only the mean of many is a prediction. A state's shares are as our DFT code divides it among the atoms, and another division would give other shares.", "caution": "Some of these results are doubtful; see the notes after them.", "zero_of_the_shifts": "The blank only adds HfO₂ to HfO₂, which should shift nothing, yet its vacuum step lies 0.21 ± 0.05 V from that of the stack with no layer, for an unknown cause. So the zero of these shifts is unsure by about that much, and those from the blank were mostly more negative than the measured ones. This layer's mean shift is negative from the blank and positive from the stack with no layer, so the calculation doesn't show which way it moves a threshold.", "threshold_shift_of_all_cells_V": {"mean": -0.012, "standard_error": 0.068, "cells": 128, "mean_from_the_stack_with_no_layer": 0.201}, "r2SCAN": {"vacuum_step_hafnia_less_silica_eV": -1.896, "slab_gap_eV": 3.403, "highest_filled_state_shares": {"Si": 0.03, "O": 0.95, "Hf": 0.01, "Tm": 0.01}, "lowest_empty_state_shares": {"Si": 0.0, "O": 0.43, "Hf": 0.57, "Tm": 0.0}, "threshold_shift_V": -0.273, "largest_force_left_eV_per_angstrom": 0.097, "dopants": {"Tm": {"effective_coordination_number": 5.57, "oxygen_bond_angstrom": 2.212, "share_of_its_oxygens_on_Si": 0.5, "share_of_its_oxygens_on_Hf": 0.75}}, "Si_O_Si_bridges": 40, "oxygens_on_one_Si": 16, "O_O_bonds": 0}, "structure_from_the_learned_potentials": {"cell_angstrom": [10.5, 10.5, 28.0], "elements": "Si Si O O Si O Si O Si Si O O O O O O Si O O Si O O Si O O O O O Si O O O O Si O O Si Si O O Si O Si Si O O Si Si O O O O O O Si O O O O O O O Si O O Si O Si Si O O Si O O O O O O Hf O Hf O O O Hf O O O O O O O Hf O O Hf O O O Hf O Hf Hf Hf Hf O Hf O Hf Hf O Hf O O O O O Hf O O Hf Hf O O Hf Hf O O O O O O O O O Hf Hf O O O Hf O Hf Hf O O O Tm Tm O O Tm O Tm", "tags": "0101000011100001110111100100111111100110000111000101011000111001111011102221111221112111112212221111212212212112212121122121211112111222112111121111111111", "positions_angstrom": [[4.026, 0.804, 6.07], [8.799, 4.646, 10.361], [7.85, 9.579, 5.224], [8.006, 5.914, 9.765], [6.425, 9.243, 5.982], [7.815, 1.216, 8.438], [9.622, 6.257, 5.899], [5.628, 2.714, 8.717], [6.384, 8.084, 11.299], [2.486, 1.71, 13.794], [1.129, 3.185, 11.279], [0.784, 2.546, 5.379], [5.471, 4.987, 5.43], [0.204, 5.222, 5.199], [9.85, 6.064, 7.518], [6.176, 7.663, 9.738], [6.997, 2.189, 9.444], [1.912, 9.447, 8.943], [6.724, 6.075, 7.491], [6.575, 6.223, 9.099], [10.266, 4.619, 9.668], [3.573, 3.528, 10.186], [2.485, 2.515, 10.878], [9.876, 7.841, 5.552], [8.093, 5.905, 5.39], [7.702, 0.448, 13.126], [2.8, 4.302, 5.318], [1.184, 4.244, 7.392], [6.876, 4.805, 15.09], [6.576, 1.531, 10.845], [1.488, 6.544, 8.819], [2.185, 1.482, 9.666], [9.783, 0.852, 14.582], [4.633, 3.955, 9.039], [5.468, 5.186, 9.649], [3.598, 0.368, 7.603], [8.024, 10.09, 8.347], [1.417, 8.028, 9.583], [7.222, 6.047, 14.08], [4.524, 2.376, 5.914], [1.084, 0.961, 5.682], [5.212, 10.276, 5.598], [9.383, 9.387, 5.794], [9.241, 8.818, 10.899], [8.977, 4.752, 11.962], [1.951, 3.211, 14.146], [1.238, 4.073, 5.78], [2.177, 0.593, 8.392], [4.113, 4.438, 7.571], [5.367, 1.219, 13.124], [6.049, 7.687, 5.583], [2.272, 7.779, 10.974], [2.629, 0.649, 5.202], [8.306, 9.683, 9.884], [5.0, 0.637, 14.575], [6.734, 9.429, 7.584], [9.28, 9.691, 7.399], [1.032, 0.646, 7.27], [8.008, 3.362, 9.829], [1.775, 0.259, 14.069], [10.32, 8.143, 9.926], [10.432, 10.447, 5.101], [4.257, 4.004, 6.014], [9.976, 9.521, 12.145], [7.452, 3.382, 14.651], [1.754, 7.168, 12.376], [8.06, 7.876, 11.65], [0.467, 5.274, 8.412], [6.466, 0.561, 12.11], [5.542, 7.262, 12.353], [2.999, 1.736, 12.234], [6.55, 6.152, 5.897], [5.52, 9.829, 22.087], [7.986, 8.41, 20.745], [2.97, 9.952, 22.2], [0.993, 8.948, 16.026], [6.073, 3.838, 17.626], [0.074, 1.257, 20.085], [0.846, 4.953, 17.848], [10.493, 9.98, 22.244], [9.822, 1.406, 21.891], [2.443, 5.807, 12.983], [0.227, 8.253, 20.151], [4.668, 9.544, 14.416], [9.589, 4.743, 21.758], [3.529, 7.195, 15.217], [0.234, 6.646, 12.16], [5.43, 8.208, 19.954], [3.666, 1.497, 14.989], [0.254, 4.905, 20.02], [3.082, 6.61, 22.128], [8.01, 4.558, 20.574], [2.547, 1.071, 17.642], [0.586, 3.069, 22.037], [8.455, 6.436, 22.218], [6.742, 10.014, 20.518], [6.122, 0.901, 15.698], [6.015, 9.638, 11.512], [5.397, 4.928, 20.055], [0.511, 8.318, 17.876], [5.55, 1.354, 20.282], [5.121, 8.453, 17.874], [4.225, 8.292, 21.639], [1.915, 3.065, 20.512], [9.049, 6.457, 13.32], [2.738, 8.319, 20.225], [1.626, 10.016, 20.594], [9.14, 8.836, 17.706], [4.277, 1.106, 21.891], [9.844, 1.884, 18.055], [1.435, 2.974, 18.586], [9.647, 8.085, 21.796], [0.395, 6.495, 22.1], [4.578, 6.522, 17.912], [2.815, 4.857, 20.284], [7.921, 2.519, 19.06], [5.803, 1.796, 22.899], [4.347, 4.616, 18.215], [7.619, 6.448, 18.748], [8.672, 3.015, 22.6], [6.951, 6.384, 20.701], [7.842, 4.459, 18.312], [8.061, 0.926, 21.17], [9.644, 3.825, 17.566], [4.344, 4.993, 21.793], [7.971, 1.496, 14.864], [10.057, 5.305, 14.424], [4.035, 2.367, 17.993], [1.682, 6.688, 18.509], [3.501, 3.07, 21.962], [1.523, 10.044, 18.594], [6.349, 10.028, 18.515], [5.248, 4.993, 15.095], [5.574, 6.822, 22.075], [2.755, 1.201, 20.37], [1.708, 6.52, 20.53], [10.437, 9.637, 14.069], [6.406, 8.042, 16.372], [6.033, 4.348, 22.579], [3.668, 9.747, 17.042], [2.794, 9.01, 15.138], [9.082, 8.09, 14.732], [8.346, 7.39, 16.634], [6.862, 2.863, 21.66], [2.627, 4.701, 16.917], [10.153, 6.483, 17.134], [8.364, 1.338, 16.856], [3.162, 5.012, 14.881], [5.499, 7.395, 14.403], [1.701, 8.324, 13.522], [7.681, 5.357, 16.408], [0.651, 4.436, 12.795], [0.832, 1.369, 16.806], [6.23, 1.604, 17.94]]}, "structure_after_r2SCAN": {"cell_angstrom": [10.5, 10.5, 28.0], "elements": "Si Si O O Si O Si O Si Si O O O O O O Si O O Si O O Si O O O O O Si O O O O Si O O Si Si O O Si O Si Si O O Si Si O O O O O O Si O O O O O O O Si O O Si O Si Si O O Si O O O O O O Hf O Hf O O O Hf O O O O O O O Hf O O Hf O O O Hf O Hf Hf Hf Hf O Hf O Hf Hf O Hf O O O O O Hf O O Hf Hf O O Hf Hf O O O O O O O O O Hf Hf O O O Hf O Hf Hf O O O Tm Tm O O Tm O Tm", "tags": "0101000011100001110111100100111111100110000111000101011000111001111011102221111221112111112212221111212212212112212121122121211112111222112111121111111111", "positions_angstrom": [[4.026, 0.804, 6.07], [8.78, 4.693, 10.324], [7.85, 9.579, 5.224], [8.005, 5.982, 9.759], [6.425, 9.243, 5.982], [7.815, 1.216, 8.438], [9.622, 6.257, 5.899], [5.628, 2.714, 8.717], [6.348, 8.155, 11.24], [2.445, 1.778, 13.733], [1.082, 3.122, 11.258], [0.784, 2.546, 5.379], [5.471, 4.987, 5.43], [0.204, 5.222, 5.199], [9.85, 6.064, 7.518], [6.144, 7.692, 9.695], [7.019, 2.218, 9.424], [1.904, 9.461, 8.928], [6.724, 6.075, 7.491], [6.566, 6.247, 9.087], [10.283, 4.676, 9.707], [3.54, 3.581, 10.161], [2.477, 2.541, 10.846], [9.876, 7.841, 5.552], [8.093, 5.905, 5.39], [7.622, 0.344, 13.177], [2.8, 4.302, 5.318], [1.184, 4.244, 7.392], [6.859, 4.884, 15.026], [6.707, 1.615, 10.884], [1.488, 6.555, 8.796], [2.219, 1.487, 9.657], [9.774, 1.0, 14.455], [4.639, 3.967, 9.034], [5.484, 5.189, 9.652], [3.598, 0.368, 7.603], [8.024, 10.09, 8.347], [1.401, 8.042, 9.544], [7.182, 6.114, 13.997], [4.524, 2.376, 5.914], [1.084, 0.961, 5.682], [5.212, 10.276, 5.598], [9.383, 9.387, 5.794], [9.229, 8.836, 10.864], [8.925, 4.774, 11.932], [1.886, 3.263, 14.086], [1.238, 4.073, 5.78], [2.177, 0.593, 8.392], [4.113, 4.438, 7.571], [5.371, 1.315, 13.078], [6.049, 7.687, 5.583], [2.251, 7.816, 10.939], [2.629, 0.649, 5.202], [8.285, 9.702, 9.877], [4.97, 0.727, 14.52], [6.734, 9.429, 7.584], [9.28, 9.691, 7.399], [1.032, 0.646, 7.27], [8.022, 3.428, 9.715], [1.751, 0.317, 13.97], [10.302, 8.164, 9.885], [10.432, 10.447, 5.101], [4.257, 4.004, 6.014], [9.956, 9.575, 12.089], [7.408, 3.45, 14.587], [1.694, 7.211, 12.32], [8.019, 7.933, 11.626], [0.467, 5.274, 8.412], [6.459, 0.591, 12.088], [5.492, 7.359, 12.301], [3.032, 1.81, 12.208], [6.55, 6.152, 5.897], [5.53, 9.952, 21.985], [7.996, 8.533, 20.642], [2.98, 10.076, 22.098], [0.972, 9.06, 15.949], [6.073, 3.962, 17.555], [0.074, 1.387, 19.987], [0.837, 5.073, 17.744], [10.503, 10.104, 22.141], [9.832, 1.529, 21.788], [2.371, 5.836, 12.895], [0.235, 8.371, 20.052], [4.635, 9.638, 14.351], [9.599, 4.867, 21.655], [3.492, 7.256, 15.09], [0.173, 6.696, 12.078], [5.431, 8.33, 19.859], [3.617, 1.568, 14.943], [0.264, 5.024, 19.921], [3.091, 6.733, 22.026], [8.02, 4.681, 20.471], [2.523, 1.203, 17.51], [0.595, 3.192, 21.935], [8.464, 6.559, 22.116], [6.751, 10.137, 20.415], [6.07, 1.01, 15.657], [5.967, 9.718, 11.408], [5.404, 5.042, 19.953], [0.496, 8.439, 17.792], [5.559, 1.477, 20.179], [5.126, 8.589, 17.781], [4.235, 8.416, 21.536], [1.925, 3.188, 20.409], [9.016, 6.534, 13.264], [2.748, 8.442, 20.122], [1.636, 10.139, 20.492], [9.13, 8.954, 17.604], [4.287, 1.229, 21.789], [9.828, 2.002, 17.96], [1.437, 3.079, 18.479], [9.657, 8.208, 21.693], [0.404, 6.619, 21.997], [4.582, 6.65, 17.828], [2.825, 4.981, 20.182], [7.927, 2.642, 18.968], [5.812, 1.92, 22.797], [4.346, 4.753, 18.107], [7.628, 6.571, 18.656], [8.682, 3.139, 22.497], [6.961, 6.508, 20.599], [7.845, 4.582, 18.223], [8.07, 1.049, 21.067], [9.642, 3.941, 17.475], [4.354, 5.116, 21.69], [7.946, 1.562, 14.798], [10.03, 5.39, 14.367], [4.026, 2.476, 17.895], [1.675, 6.803, 18.411], [3.511, 3.193, 21.86], [1.512, 10.175, 18.497], [6.344, 10.154, 18.423], [5.232, 5.08, 15.08], [5.583, 6.945, 21.973], [2.765, 1.324, 20.268], [1.718, 6.643, 20.428], [10.402, 9.746, 14.0], [6.407, 8.156, 16.292], [6.043, 4.472, 22.477], [3.651, 9.817, 16.954], [2.759, 9.068, 15.042], [9.066, 8.17, 14.653], [8.348, 7.502, 16.536], [6.872, 2.986, 21.557], [2.62, 4.818, 16.82], [10.139, 6.602, 17.055], [8.343, 1.439, 16.772], [3.147, 5.07, 14.768], [5.489, 7.489, 14.353], [1.627, 8.362, 13.47], [7.679, 5.458, 16.323], [0.566, 4.466, 12.7], [0.797, 1.486, 16.699], [6.202, 1.736, 17.854]]}, "notes_on_the_results": {"known_limit": "Where our DFT code holds a lanthanide's 4f shell in the core, it uses pslibrary's PAW files with an added f projector. That projector was set by agreement with VASP, so a repeat in VASP isn't wholly independent. "}, "run_times": ["melt and quench of 2 cells with the learned potential PET-MAD, 64 runs (154 atoms): 1,906 to 5,126 s each on 4 vCPUs (AMD EPYC, Intel Xeon).", "r²SCAN relaxation in our DFT code, 128 runs (154 atoms): 114 to 823 s each on 16 vCPUs (AMD EPYC, Intel Xeon).", "HSE06 single point in our DFT code, 4 runs (154 atoms): 477 to 564 s each on 16 vCPUs (AMD EPYC)."]}